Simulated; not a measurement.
{"series": "On amorphous ZrF₄, one Zr atom takes 2 of an anionic ligand in exchange for the surface's halide", "what_changes": "the ligand", "about": "These values are gathered from the members' own records, and the series may have further members that aren't given here. A pair of members is compared in the methods that have both. The methods disagree on it if two put it in opposite orders, each by more than any stated margin, and it's otherwise too close to tell if one is within that margin. Signs are counted likewise. A percentage is null where the mean size is within the margin. Agreement between methods doesn't show that they're right.", "quantities": [{"quantity": "the energy to take up the last ligand from its acid, in eV", "methods_and_checks": ["A model of a step in thermal atomic layer etching. Materials and reagents are varied systematically, so this pair needn't be a known or workable etch. Each value is the energy of its equation's right side less the left, so a large positive one is a very unfavourable step. What isn't in square brackets is a gas. Each gas is the one written molecule, though some would condense or form dimers, as those of Al and Ga do strongly. Plane-wave PAW DFT, with no zero-point terms. Learned potentials proposed the structures, r²SCAN+rVV10 converged them, and any other method is a single point on those. RPBE has no dispersion term, so can put a state that dispersion binds, as it does a large adsorbed molecule, far too high. This sort missed our check against the temperatures at which chlorosilanes and TiCl₄ begin to etch fluoride powders, which tests only an order. Over 17 cases, the energy of an atom's whole removal from one flat face in r²SCAN+rVV10 put 28 of 38 like pairs (74%) in the measured order, where the mark was 75% and chance gives 50%. Those cases rest on seven slabs, and no other ligand or sort of surface was tested. With two or more ligands on the atom, one search alone can miss a far lower form. "], "members": [{"member": "Br", "note": "[Zr with 1 Br] + HBr → [Zr with 2 Br] + HF. Its own record lists a doubt.", "r²SCAN+rVV10": 0.67, "HSE06-D3(BJ)": 0.44, "rev-vdW-DF2": 0.63, "RPBE": 0.74, "ωB97M-V": 0.68}, {"member": "CH₃", "note": "[Zr with 1 CH₃] + CH₄ → [Zr with 2 CH₃] + HF. With 2 CH₃, a form with a ligand on a neighbouring atom may lie lower. Its own record lists a doubt.", "r²SCAN+rVV10": 2.49, "HSE06-D3(BJ)": 2.24, "rev-vdW-DF2": 2.36, "RPBE": 2.33, "ωB97M-V": 2.47}, {"member": "Cl", "note": "[Zr with 1 Cl] + HCl → [Zr with 2 Cl] + HF. By a learned potential, the surface with 2 Cl on its Zr atom and 2 F fewer is metastable by about 0.2 eV. Its own record lists a doubt.", "r²SCAN+rVV10": 0.62, "HSE06-D3(BJ)": 0.44, "rev-vdW-DF2": 0.57, "RPBE": 0.65, "ωB97M-V": 0.63}, {"member": "C₂H₅", "note": "[Zr with 1 C₂H₅] + C₂H₆ → [Zr with 2 C₂H₅] + HF. With 2 C₂H₅, a form with a ligand on a neighbouring atom may lie lower. Its own record lists a doubt.", "r²SCAN+rVV10": 2.63, "HSE06-D3(BJ)": 2.46, "rev-vdW-DF2": 2.54, "RPBE": 2.66, "ωB97M-V": 2.55}, {"member": "H", "note": "[Zr with 1 H] + H₂ → [Zr with 2 H] + HF. With 1 H, 1 H lies under the surface, and no way there was calculated. So that state's energy isn't that of binding on top. With 2 H, a form with a ligand on a neighbouring atom may lie lower. With 2 H, 2 H lie under the surface, and no way there was calculated. So that state's energy isn't that of binding on top. Its own record lists a doubt.", "r²SCAN+rVV10": 2.06, "HSE06-D3(BJ)": 1.75, "rev-vdW-DF2": 1.89, "ωB97M-V": 1.98}, {"member": "I", "note": "[Zr with 1 I] + HI → [Zr with 2 I] + HF. With 2 I, a form with a ligand on a neighbouring atom may lie lower. Its own record lists a doubt.", "r²SCAN+rVV10": 0.75, "HSE06-D3(BJ)": 0.41, "rev-vdW-DF2": 0.79, "RPBE": 1.13, "ωB97M-V": 0.74}, {"member": "NMe₂", "note": "[Zr with 1 NMe₂] + HNMe₂ → [Zr with 2 NMe₂] + HF. NMe₂ is dimethylamide. By a learned potential, the surface with 2 NMe₂ on its Zr atom and 2 F fewer is metastable by about 0.6 eV. Its own record lists a doubt.", "r²SCAN+rVV10": 1.15, "HSE06-D3(BJ)": 1.05, "rev-vdW-DF2": 1.14, "RPBE": 1.96, "ωB97M-V": 1.16}, {"member": "OCH₃", "note": "[Zr with 1 OCH₃] + CH₃OH → [Zr with 2 OCH₃] + HF. Its own record lists a doubt.", "r²SCAN+rVV10": 0.22, "HSE06-D3(BJ)": 0.12, "rev-vdW-DF2": 0.17, "RPBE": 0.5, "ωB97M-V": 0.22}, {"member": "acac", "note": "[Zr with 1 acac] + Hacac → [Zr with 2 acac] + HF. acac is acetylacetonate. Its own record lists a doubt.", "r²SCAN+rVV10": -0.54, "HSE06-D3(BJ)": -0.5, "rev-vdW-DF2": -0.3, "RPBE": 1.06, "ωB97M-V": -0.63}, {"member": "hfac", "note": "[Zr with 1 hfac] + Hhfac → [Zr with 2 hfac] + HF. hfac is hexafluoroacetylacetonate. Its own record lists a doubt.", "r²SCAN+rVV10": -0.52, "HSE06-D3(BJ)": -0.2, "rev-vdW-DF2": -0.13, "RPBE": 1.55, "ωB97M-V": -0.57}]}, {"quantity": "the energy for the atom to leave with its ligands, in eV", "methods_and_checks": ["A model of a step in thermal atomic layer etching. Materials and reagents are varied systematically, so this pair needn't be a known or workable etch. Each value is the energy of its equation's right side less the left, so a large positive one is a very unfavourable step. What isn't in square brackets is a gas. Each gas is the one written molecule, though some would condense or form dimers, as those of Al and Ga do strongly. Plane-wave PAW DFT, with no zero-point terms. Learned potentials proposed the structures, r²SCAN+rVV10 converged them, and any other method is a single point on those. RPBE has no dispersion term, so can put a state that dispersion binds, as it does a large adsorbed molecule, far too high. This sort missed our check against the temperatures at which chlorosilanes and TiCl₄ begin to etch fluoride powders, which tests only an order. Over 17 cases, the energy of an atom's whole removal from one flat face in r²SCAN+rVV10 put 28 of 38 like pairs (74%) in the measured order, where the mark was 75% and chance gives 50%. Those cases rest on seven slabs, and no other ligand or sort of surface was tested. With two or more ligands on the atom, one search alone can miss a far lower form. "], "members": [{"member": "Br", "note": "[Zr with 2 Br] → [vacancy] + ZrF₂Br₂. Its own record lists a doubt.", "r²SCAN+rVV10": 2.42, "HSE06-D3(BJ)": 2.39, "rev-vdW-DF2": 1.94, "ωB97M-V": 2.44}, {"member": "CH₃", "note": "[Zr with 2 CH₃] → [vacancy] + ZrF₂(CH₃)₂. With 2 CH₃, a form with a ligand on a neighbouring atom may lie lower. Its own record lists a doubt.", "r²SCAN+rVV10": 2.85, "HSE06-D3(BJ)": 2.76, "rev-vdW-DF2": 2.35, "ωB97M-V": 2.84}, {"member": "Cl", "note": "[Zr with 2 Cl] → [vacancy] + ZrF₂Cl₂. By a learned potential, the surface with 2 Cl on its Zr atom and 2 F fewer is metastable by about 0.2 eV. Its own record lists a doubt.", "r²SCAN+rVV10": 2.49, "HSE06-D3(BJ)": 2.4, "rev-vdW-DF2": 2.0, "ωB97M-V": 2.5}, {"member": "C₂H₅", "note": "[Zr with 2 C₂H₅] → [vacancy] + ZrF₂(C₂H₅)₂. With 2 C₂H₅, a form with a ligand on a neighbouring atom may lie lower. Its own record lists a doubt.", "r²SCAN+rVV10": 2.99, "HSE06-D3(BJ)": 2.95, "rev-vdW-DF2": 2.51, "ωB97M-V": 3.01}, {"member": "H", "note": "[Zr with 2 H] → [vacancy] + ZrH₂F₂. With 2 H, a form with a ligand on a neighbouring atom may lie lower. With 2 H, 2 H lie under the surface, and no way there was calculated. So that state's energy isn't that of binding on top. Its own record lists a doubt.", "r²SCAN+rVV10": 3.52, "HSE06-D3(BJ)": 3.4, "rev-vdW-DF2": 3.0, "ωB97M-V": 3.36}, {"member": "I", "note": "[Zr with 2 I] → [vacancy] + ZrF₂I₂. With 2 I, a form with a ligand on a neighbouring atom may lie lower. Its own record lists a doubt.", "r²SCAN+rVV10": 2.45, "HSE06-D3(BJ)": 2.53, "rev-vdW-DF2": 1.91, "ωB97M-V": 2.5}, {"member": "NMe₂", "note": "[Zr with 2 NMe₂] → [vacancy] + ZrF₂(NMe₂)₂. By a learned potential, the surface with 2 NMe₂ on its Zr atom and 2 F fewer is metastable by about 0.6 eV. Its own record lists a doubt.", "r²SCAN+rVV10": 3.39, "HSE06-D3(BJ)": 3.21, "rev-vdW-DF2": 2.75, "ωB97M-V": 3.41}, {"member": "OCH₃", "note": "[Zr with 2 OCH₃] → [vacancy] + ZrF₂(OCH₃)₂. Its own record lists a doubt.", "r²SCAN+rVV10": 3.56, "HSE06-D3(BJ)": 3.37, "rev-vdW-DF2": 2.98, "ωB97M-V": 3.52}, {"member": "acac", "note": "[Zr with 2 acac] → [vacancy] + ZrF₂(acac)₂. Its own record lists a doubt.", "r²SCAN+rVV10": 3.8, "HSE06-D3(BJ)": 3.52, "rev-vdW-DF2": 2.96, "ωB97M-V": 3.81}, {"member": "hfac", "note": "[Zr with 2 hfac] → [vacancy] + ZrF₂(hfac)₂. Its own record lists a doubt.", "r²SCAN+rVV10": 3.44, "HSE06-D3(BJ)": 2.93, "rev-vdW-DF2": 2.49, "ωB97M-V": 3.44}]}, {"quantity": "the energy of the whole removal from this site, in eV", "methods_and_checks": ["A model of a step in thermal atomic layer etching. Materials and reagents are varied systematically, so this pair needn't be a known or workable etch. Each value is the energy of its equation's right side less the left, so a large positive one is a very unfavourable step. What isn't in square brackets is a gas. Each gas is the one written molecule, though some would condense or form dimers, as those of Al and Ga do strongly. Plane-wave PAW DFT, with no zero-point terms. Learned potentials proposed the structures, r²SCAN+rVV10 converged them, and any other method is a single point on those. RPBE has no dispersion term, so can put a state that dispersion binds, as it does a large adsorbed molecule, far too high. This sort missed our check against the temperatures at which chlorosilanes and TiCl₄ begin to etch fluoride powders, which tests only an order. Over 17 cases, the energy of an atom's whole removal from one flat face in r²SCAN+rVV10 put 28 of 38 like pairs (74%) in the measured order, where the mark was 75% and chance gives 50%. Those cases rest on seven slabs, and no other ligand or sort of surface was tested. With two or more ligands on the atom, one search alone can miss a far lower form. "], "members": [{"member": "Br", "note": "[surface] + 2 HBr → [vacancy] + ZrF₂Br₂ + 2 HF. Its own record lists a doubt.", "r²SCAN+rVV10": 3.33, "HSE06-D3(BJ)": 2.97, "rev-vdW-DF2": 2.84, "ωB97M-V": 3.4}, {"member": "CH₃", "note": "[surface] + 2 CH₄ → [vacancy] + ZrF₂(CH₃)₂ + 2 HF. Its own record lists a doubt.", "r²SCAN+rVV10": 7.84, "HSE06-D3(BJ)": 7.35, "rev-vdW-DF2": 7.16, "ωB97M-V": 7.74}, {"member": "Cl", "note": "[surface] + 2 HCl → [vacancy] + ZrF₂Cl₂ + 2 HF. Its own record lists a doubt.", "r²SCAN+rVV10": 3.37, "HSE06-D3(BJ)": 3.02, "rev-vdW-DF2": 2.85, "ωB97M-V": 3.41}, {"member": "C₂H₅", "note": "[surface] + 2 C₂H₆ → [vacancy] + ZrF₂(C₂H₅)₂ + 2 HF. Its own record lists a doubt.", "r²SCAN+rVV10": 7.95, "HSE06-D3(BJ)": 7.52, "rev-vdW-DF2": 7.29, "RPBE": 6.43, "ωB97M-V": 7.9}, {"member": "H", "note": "[surface] + 2 H₂ → [vacancy] + ZrH₂F₂ + 2 HF. Its own record lists a doubt.", "r²SCAN+rVV10": 7.6, "HSE06-D3(BJ)": 6.99, "rev-vdW-DF2": 6.94, "ωB97M-V": 7.34}, {"member": "I", "note": "[surface] + 2 HI → [vacancy] + ZrF₂I₂ + 2 HF. Its own record lists a doubt.", "r²SCAN+rVV10": 3.58, "HSE06-D3(BJ)": 3.18, "rev-vdW-DF2": 3.11, "ωB97M-V": 3.69}, {"member": "NMe₂", "note": "[surface] + 2 HNMe₂ → [vacancy] + ZrF₂(NMe₂)₂ + 2 HF. Its own record lists a doubt.", "r²SCAN+rVV10": 5.29, "HSE06-D3(BJ)": 4.92, "rev-vdW-DF2": 4.61, "ωB97M-V": 5.32}, {"member": "OCH₃", "note": "[surface] + 2 CH₃OH → [vacancy] + ZrF₂(OCH₃)₂ + 2 HF. Its own record lists a doubt.", "r²SCAN+rVV10": 3.81, "HSE06-D3(BJ)": 3.46, "rev-vdW-DF2": 3.16, "ωB97M-V": 3.76}, {"member": "acac", "note": "[surface] + 2 Hacac → [vacancy] + ZrF₂(acac)₂ + 2 HF. Its own record lists a doubt.", "r²SCAN+rVV10": 2.54, "HSE06-D3(BJ)": 2.31, "rev-vdW-DF2": 2.15, "ωB97M-V": 2.37}, {"member": "hfac", "note": "[surface] + 2 Hhfac → [vacancy] + ZrF₂(hfac)₂ + 2 HF. Its own record lists a doubt.", "r²SCAN+rVV10": 2.56, "HSE06-D3(BJ)": 2.38, "rev-vdW-DF2": 2.18, "ωB97M-V": 2.46}]}]}